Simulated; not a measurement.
{"film": "amorphous In–Ga–Zn oxide (In:Ga:Zn = 2:3:1)", "defect": "an oxygen vacancy", "method": "Plane-wave PAW DFT in VASP 6.6.1, with the potentials In_d, Ga_d_GW, Zn, O and H, at 450 eV, in a periodic amorphous cell of about 72 metal atoms, made self-consistent at the one k-point (¼, ¼, ¼). Each run begins with a rough one in PBEsol, which in a charged cell gives a BRMIX warning, as it starts from neutral atoms. Every run is a single point at a structure that r²SCAN relaxed in our DFT code, in a cell that a learned potential had quenched. A defect's structure is a minimum from a search about one site. It needn't be the lowest there, nor its charge the stable one. The cell has one defect for about 100 O, and a uniform background cancels any charge. Its O are matched to the perfect film's by the least movement, which also names any vacant site, and a distance from the defect is from the nearest of that site and its H. r²SCAN and LAK are meta-GGAs, and HSE06 is a screened hybrid. A quadrupole coupling, as NMR sees it, is C_Q = eQV_zz/h, where V_zz is the largest principal value in size of the electric field gradient at the nucleus, with the atoms at rest and no spin. η is that tensor's asymmetry, from 0 to 1, and near 1 the sign of C_Q means little. Q is 2.85783 for ²H, −25.58 for ¹⁷O, 772 for ¹¹⁵In, 107 for ⁷¹Ga and 122 for ⁶⁷Zn, in mb (Pyykkö, Mol. Phys. 116, 1328, 2018), the last good to 8%. The cores are frozen, so their polarisation is left out. The atoms described are any H, any hydroxyl's O, the nearest metal to any H on metal and, where electrons are trapped, the nearby metal or pair of metals whose spheres gain most s electrons in r²SCAN. Beside an H, those must also match the metals that hold the electrons in our DFT code. If that leaves no O or no metal, the most changed one is added, which is that within 4 Å whose 1s level the defect moves most, up or down. In, Ga and Zn count as bonded to O within 2.65, 2.35 and 2.5 Å, and to H within 2.45, 2.2 and 2.25, and H to O within 1.3.", "film's_making": "The film is modelled by 8 cubic, periodic and stoichiometric cells of 174 atoms, with no surface and no hydrogen of their own. A learned potential cooled each from a melt, at 10 K/ps from 1,900 to 700 K, at no pressure. r²SCAN relaxed the cells to zero pressure, though a cube keeps a shear stress of about 1 GPa, and aged them: it put a vacancy (neutral, and +2) or a proton at each O, or a hydride beside each metal atom, relaxed, undid that and relaxed again, and kept any form that was over 0.04 eV lower with no O–O or metal–metal bond. A wider search can still find lower ones. A sputtered or ALD film isn't made so, and its structure may differ.", "known_errors": "Against PySCF's r²SCAN with all electrons in 11 small molecules, the gradients at In, Ga and Zn were on average 10 to 12% too small with the usual potentials, and 2 to 4% with semicore ones, which free the next s and p shells. With either they were about 4% too small at O, and 3% too large at H. In four cells of amorphous InGaZnO₄, semicore potentials raised In's by 10%, Ga's by 9% and Zn's by 4%. No value here is corrected for that. In five defects' cells with the usual potentials, a cutoff of 600 eV or four k-points moved an element's in r²SCAN by under 1% on average. No larger cell was tried, and no second code has repeated a film.", "lab_check": "Against seven measured couplings of Zn, Ga and O in crystalline oxides and hydroxides, r²SCAN's median miss was 20%, which misses our bar of 15%, LAK's 20% and HSE06's 18%. r²SCAN's were 20 to 26% too small at three Ga, 43% at the one Zn, and up to 17% too large at three O. With semicore potentials, which we tried afterwards, its median miss was 18%. We found none at In or H, or in a film.", "series": "Quadrupole couplings: oxygen vacancies in amorphous In–Ga–Zn oxide (In:Ga:Zn = 2:3:1)", "cell": {"name": "cell 7, site 160", "atoms_with_no_defect": "In24 Ga36 Zn12 O102", "side_Å": 12.98, "film's_density_g/cm³": 5.81}, "charge": "0", "metals_about_the_vacant_site_in_the_perfect_film": "In2GaZn", "atoms_within_4_Å_of_the_defect_or_described_below,_by_their_numbers_in_this_cell,_xyz_in_Å": "the vacant site: 0.00 0.00 0.00; Zn 60: -0.51 0.98 -1.20; Ga 39: 1.56 0.54 0.04; O 139: 1.71 -0.70 1.45; In 18: -0.03 -0.11 2.36; In 7: -1.43 -1.82 -1.25; O 128: -0.19 -0.60 -2.59; O 134: -2.39 0.28 -1.26; O 141: -1.93 0.52 1.88; O 82: -0.35 -2.82 0.40; O 94: 2.78 0.06 -1.29; O 157: 2.02 2.14 0.92; O 156: 0.04 2.90 -1.05; In 5: -3.49 0.01 0.53; In 16: 1.70 -2.78 1.38; Ga 42: 0.80 3.48 0.55; O 137: -3.01 -2.03 0.27; In 1: 1.89 -0.65 -3.05; O 158: -0.13 -2.17 3.04; O 122: -0.53 3.42 1.83; Zn 66: -2.39 2.84 1.45", "about_this_form": ["In r²SCAN this form's highest filled level lies 0.3 to 0.7 eV under the conduction edge. "], "nuclei": [{"nucleus": "¹⁷O of atom 134", "is": "the most changed O within 4 Å", "neighbours_(and_how_many_O_each_metal_has)": "Zn at 2.01 Å (3 O), In at 2.12 Å (5 O), In at 2.15 Å (6 O), In at 2.30 Å (6 O)", "from_the_defect_Å": 2.71, "in_the_perfect_film": "Zn at 2.03 Å (5 O), In at 2.11 Å (6 O), In at 2.12 Å (5 O), In at 2.34 Å (6 O)", "moved_from_there_Å": 0.11, "in_the_perfect_film_in_r²SCAN": {"C_Q_MHz": 3.18, "η": 0.39}, "C_Q_MHz": {"r²SCAN": 2.5, "LAK": 2.31, "HSE06": 2.66}, "η": {"r²SCAN": 0.75, "LAK": 0.8, "HSE06": 0.71}}, {"nucleus": "⁷¹Ga of atom 39", "is": "a metal with a share of the trapped electrons", "neighbours": "O at 1.86, 1.88 and 1.89 Å; nearest metal Zn at 2.45 Å", "from_the_defect_Å": 1.65, "in_the_perfect_film": "O at 1.82, 1.85, 1.85 and 1.89 Å; nearest metal In at 2.83 Å", "moved_from_there_Å": 0.38, "s_electrons_gained_in_r²SCAN": 0.1, "in_the_perfect_film_in_r²SCAN": {"C_Q_MHz": 15.4, "η": 0.73}, "C_Q_MHz": {"r²SCAN": 5.6, "LAK": -7.2, "HSE06": -6.6}, "η": {"r²SCAN": 0.93, "LAK": 0.81, "HSE06": 0.93}}, {"nucleus": "⁶⁷Zn of atom 60", "is": "a metal with a share of the trapped electrons", "neighbours": "O at 2.00, 2.01 and 2.13 Å; nearest metal Ga at 2.45 Å", "from_the_defect_Å": 1.63, "in_the_perfect_film": "O at 1.95, 2.03, 2.04, 2.04 and 2.42 Å; nearest metal Ga at 2.78 Å", "moved_from_there_Å": 0.43, "s_electrons_gained_in_r²SCAN": 0.09, "in_the_perfect_film_in_r²SCAN": {"C_Q_MHz": -20.7, "η": 0.32}, "C_Q_MHz": {"r²SCAN": 22.4, "LAK": 22.9, "HSE06": 23.4}, "η": {"r²SCAN": 0.66, "LAK": 0.62, "HSE06": 0.6}}], "other_atoms_within_4_Å": {"columns": "the atom (and its neighbours), its distance from the defect in Å, C_Q in MHz in the perfect film in r²SCAN, the same here in r²SCAN, LAK and HSE06, and η here in r²SCAN", "rows": ["O 139 (In2Ga) 2.35 4.30 5.17 4.83 5.49 0.39", "In 18 (4 O, was 5 O) 2.36 274 -299 -297 -318 0.64", "In 7 (6 O) 2.62 -152 177 174 186 0.47", "O 128 (In3Zn) 2.67 -1.92 3.11 2.82 3.32 0.72", "O 141 (In3Zn) 2.74 -3.89 -4.65 -4.38 -4.87 0.49", "O 82 (In4) 2.87 1.06 -1.34 -1.29 -1.36 0.72", "O 94 (InGa2) 3.06 5.16 4.64 4.31 4.86 0.32", "O 157 (InGa2) 3.08 5.46 5.06 4.65 5.29 0.11", "O 156 (Ga2Zn) 3.09 5.07 4.79 4.54 4.91 0.22", "In 5 (5 O) 3.54 201 212 211 225 0.21", "In 16 (6 O, was 5 O) 3.54 264 257 255 -269 0.98", "Ga 42 (4 O) 3.62 -7.4 -7.5 -7.5 -7.7 0.67", "O 137 (In4) 3.64 -1.65 1.62 1.55 1.65 0.94", "In 1 (5 O) 3.64 -130 -106 -107 -112 0.66", "O 158 (In3Ga, was In2Ga) 3.74 4.53 3.94 3.72 4.08 0.62", "O 122 (Ga2Zn) 3.91 4.13 4.15 3.81 4.36 0.77", "Zn 66 (5 O) 3.98 31.0 37.3 38.2 37.5 0.33"]}, "run_times": ["r²SCAN ground state, with core levels and field gradients, in VASP, 2 runs (173 to 174 atoms): 573 to 748 s each on 16 vCPUs (AMD EPYC, Intel Xeon).", "LAK ground state, with core levels and field gradients, in VASP (173 atoms): 644 s on 16 vCPUs (Intel Xeon).", "HSE06 ground state, with core levels and field gradients, in VASP (173 atoms): 3,529 s on 16 vCPUs (AMD EPYC)."]}